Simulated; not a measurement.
{"formula": "RbTl2F8", "space_group": "C2/m", "property": "electric field gradients and quadrupole couplings", "method": {"name": "r²SCAN", "program": "dft", "known_error": "In our tests on 74 crystals, none a known magnet or with a U, 83 quadrupole couplings lay typically 10% from the measured ones, but small ones can be far off, and in four salts with nearly degenerate d orbitals Fe's Mössbauer splittings were mostly 1.6 to 3 times too large."}, "notes": ["The gradients are for atoms at rest. Vzz is the tensor's principal value of largest size. A coupling is the size of eQVzz/h, for the isotope's tabulated quadrupole moment Q (Stone, IAEA, INDC(NDS)-0833, 2021). A site's number counts its element's sites in the structure's order.", "Spin–orbit coupling is left out, which can move the gradients at and beside Tl. In our tests it moved some heavy elements' by next to nothing, and Bi's in Bi₂Se₃ by over half.", "We haven't compared a gradient at Tl with measurement, so the known error doesn't cover it.", "The gradients are those of the magnetic state, whose order, uneven filling of the orbitals or slight distortion can give a site a gradient or an asymmetry that the structure's symmetry forbids. Where it makes a site's atoms differ, the largest is given. An NQR line leaves out the hyperfine field of that order, which would split it.", "The remaining notes are on the crystal's structure and ground state.", "Where the moments lie on non-metals, the gap in r²SCAN can be far narrower than a hybrid functional's.", "r²SCAN can choose the wrong magnetic order, or give one to a crystal that really has none."], "caution": "The crystal's structure or ground state is in some doubt; see the notes after the results.", "structure": {"cell": {"a": 6.776, "b": 11.201, "c": 4.24, "beta": 94.33}, "sites": [["Rb", "2a", 0, 0, 0], ["Tl", "4h", 0, 0.31, 0.5], ["F", "4g", 0, 0.2604, 0], ["F", "4i", 0.4455, 0, 0.205], ["F", "8j", 0.1974, 0.1385, 0.5275]], "relaxed_in": "r²SCAN", "starting_structure": "a calculated one from the Alexandria database"}, "values": {"sites": {"Rb": {"Vzz_1e21_V_per_m2": 2.05, "asymmetry": 0.34, "Vzz_axis": "along a", "isotope": "87Rb", "quadrupole_coupling_size_MHz": 6.62, "highest_NQR_line_MHz": 3.37}, "Tl": {"Vzz_1e21_V_per_m2": -17.5, "asymmetry": 0.76}, "F1": {"Vzz_1e21_V_per_m2": 14.5, "asymmetry": 0.16}, "F2": {"Vzz_1e21_V_per_m2": 22.6, "asymmetry": 0.31}, "F3": {"Vzz_1e21_V_per_m2": 10.2, "asymmetry": 0.67}}}, "ground_state": {"method": "r²SCAN", "program": "dft", "energy_above_hull_meV_per_atom": 6, "magnetic_order": "ferromagnetic", "kind_of_order_is_decided_in_this_method": false}, "notes_on_the_results": {"notes": ["The remaining notes are on the crystal's structure and ground state.", "The magnetic order is undecided, since the lowest states are too close to rank with confidence."]}, "run_times": {"this_property": ["r²SCAN single point with electric field gradients (11 atoms, 240 k-points, spin-polarised): 17 s on 16 vCPUs (Intel Xeon)."]}}